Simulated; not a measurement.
{"formula": "Ag2CdSiSe4", "space_group": "I-42m", "property": "shifts of the vibrations at Γ with pressure", "method": {"name": "harmonic modes at Γ, from force constants by displacements in r²SCAN+rVV10, in cells with 2% less and more volume, with the shape and atoms relaxed", "program": "The DFT code, with our own scripts for the modes and their slopes", "known_error": "In our tests on 14 insulators without moments, half of 62 measured slopes, all under 10 cm⁻¹ per GPa, were met within 0.4, and nine in ten within 1.1."}, "notes": ["A Grüneisen parameter is −d ln ν/d ln V, and a slope is that times the frequency over the bulk modulus, both at zero pressure and 0 K.", "Under 50 cm⁻¹ neither a Grüneisen parameter nor a slope counts as a value, since a small error in the forces can change them much.", "In our tests, two codes' Grüneisen parameters differed by up to 0.15 for lines above 170 cm⁻¹, and mostly by up to 0.4 for those from 90 to 150, and none under 90 was compared. For a line near 90 cm⁻¹ that pressure softens fast, they were −5.9 and −4.4.", "Polar modes are taken at their transverse frequencies.", "The remaining notes are on the crystal's structure and ground state.", "Another structure of this formula, one from our own calculations in space group I-4, lies 12 meV per atom below the crystal.", "r²SCAN+rVV10 puts Cu's and Ag's filled d levels too high, so such a compound's gap is typically 0.6 to 1.1 eV too narrow, and can close."], "caution": "Some of these results are doubtful; see the notes after them.", "values": {"highest_mode_slope_cm-1_per_GPa": 7.5, "highest_mode_gruneisen_parameter": 1.05, "least_gruneisen_parameter_of_modes_from_50_cm-1": -0.3, "modes": [{"frequency_cm-1": 22, "symmetry": "E", "allowed_in": "Raman and infrared", "gruneisen_parameter": null, "slope_cm-1_per_GPa": null, "kinetic_energy_and_motion": "Ag 37%, Cd 33%, Se 30%"}, {"frequency_cm-1": 37, "symmetry": "B1", "allowed_in": "Raman", "gruneisen_parameter": null, "slope_cm-1_per_GPa": null, "kinetic_energy_and_motion": "Ag 76%, Se 24%"}, {"frequency_cm-1": 60, "symmetry": "E", "allowed_in": "Raman and infrared", "gruneisen_parameter": 0.4, "slope_cm-1_per_GPa": 0.4, "kinetic_energy_and_motion": "Ag 78%, Se 18%"}, {"frequency_cm-1": 69, "symmetry": "B2", "allowed_in": "Raman and infrared", "gruneisen_parameter": -0.3, "slope_cm-1_per_GPa": -0.4, "kinetic_energy_and_motion": "Cd 64%, Se 22%"}, {"frequency_cm-1": 128, "symmetry": "E", "allowed_in": "Raman and infrared", "gruneisen_parameter": 2.2, "slope_cm-1_per_GPa": 4.9, "kinetic_energy_and_motion": "Se 42%, Ag 30%, Cd 24%; stretches Ag–Se"}, {"frequency_cm-1": 130, "symmetry": "B2", "allowed_in": "Raman and infrared", "gruneisen_parameter": 2.5, "slope_cm-1_per_GPa": 5.5, "kinetic_energy_and_motion": "Ag 60%, Se 36%; stretches Ag–Se"}, {"frequency_cm-1": 150, "symmetry": "A2", "allowed_in": "neither Raman nor infrared", "gruneisen_parameter": 1.8, "slope_cm-1_per_GPa": 4.6, "kinetic_energy_and_motion": "Se 100%; turns SiSe₄ groups"}, {"frequency_cm-1": 167, "symmetry": "E", "allowed_in": "Raman and infrared", "gruneisen_parameter": 1.9, "slope_cm-1_per_GPa": 5.5, "kinetic_energy_and_motion": "Se 69%, Cd 18%; stretches Ag–Se and Cd–Se"}, {"frequency_cm-1": 171, "symmetry": "A1", "allowed_in": "Raman", "gruneisen_parameter": 1.32, "slope_cm-1_per_GPa": 3.9, "kinetic_energy_and_motion": "Se 100%; bends SiSe₄ groups"}, {"frequency_cm-1": 174, "symmetry": "E", "allowed_in": "Raman and infrared", "gruneisen_parameter": 1.63, "slope_cm-1_per_GPa": 4.9, "kinetic_energy_and_motion": "Se 79%; stretches Ag–Se"}, {"frequency_cm-1": 189, "symmetry": "B2", "allowed_in": "Raman and infrared", "gruneisen_parameter": 1.31, "slope_cm-1_per_GPa": 4.3, "kinetic_energy_and_motion": "Se 80%, Cd 19%; bends SiSe₄ groups"}, {"frequency_cm-1": 191, "symmetry": "B1", "allowed_in": "Raman", "gruneisen_parameter": 1.88, "slope_cm-1_per_GPa": 6.2, "kinetic_energy_and_motion": "Se 76%, Ag 24%; bends SiSe₄ groups"}, {"frequency_cm-1": 220, "symmetry": "A1", "allowed_in": "Raman", "gruneisen_parameter": 1.15, "slope_cm-1_per_GPa": 4.4, "kinetic_energy_and_motion": "Se 100%; stretches Si–Se symmetrically"}, {"frequency_cm-1": 381, "symmetry": "E", "allowed_in": "Raman and infrared", "gruneisen_parameter": 1.03, "slope_cm-1_per_GPa": 6.8, "kinetic_energy_and_motion": "Si 83%, Se 16%; stretches Si–Se antisymmetrically"}, {"frequency_cm-1": 412, "symmetry": "B2", "allowed_in": "Raman and infrared", "gruneisen_parameter": 1.05, "slope_cm-1_per_GPa": 7.5, "kinetic_energy_and_motion": "Si 84%, Se 16%; stretches Si–Se antisymmetrically"}], "bulk_modulus_GPa": 58, "percent_change_of_axes_for_1_percent_of_volume": {"a": 0.34, "c": 0.32}}, "structure": {"cell": {"a": 5.805, "c": 12.01}, "sites": [["Ag", "4d", 0, 0.5, 0.25], ["Cd", "2a", 0, 0, 0], ["Si", "2b", 0, 0, 0.5], ["Se", "8i", 0.2217, 0.2217, 0.3846]], "relaxed_in": "r²SCAN+rVV10", "starting_structure": "a calculated one, made by putting other elements into a structure from the Materials Project or the Crystallography Open Database and relaxing it with the learned potential PET-OMat"}, "ground_state": {"method": "r²SCAN+rVV10", "program": "dft", "energy_above_hull_meV_per_atom": 30, "magnetic_order": "none"}, "notes_on_the_results": {"notes": ["In its harmonic spectrum, by frozen waves, a mode at Γ or on the zone's boundary is too soft, beside the calculation's noise, to be sure of its frequency or that it's real."]}, "run_times": {"this_property": ["r²SCAN+rVV10 relaxation in a fixed cell, 5 runs (8 atoms, 200 k-points): from 8 s (2 steps) to 15 s (3 steps) on 16 vCPUs (AMD EPYC), summing to 54 s.", "r²SCAN+rVV10 finite-difference Γ-point phonons with their ground state, 4 runs (8 atoms): from 91 s (147 k-points) to 4.3 min (432 k-points) on 16 vCPUs (Intel Xeon), summing to 13 min.", "Together these used 3.7 vCPU-hours."]}}